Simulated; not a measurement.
{"step": "RuF4* → RuF3* + F*", "covered_by": "C*, 8 in the cell, or 7.4 a nm²", "face": "RuAl(100)", "about": "Part of a network of reactions for the thermal atomic layer deposition of RuAl on itself. The slab was cut from the crystal at rev-vdW-DF2's lattice (a = 2.993 Å), and is 8.8 Å thick, with its lowest 57% of atoms held and Al outermost. In rev-vdW-DF2 it had the lowest surface energy of 8 endings of 5 low-index faces that aren't polar, each in its smallest cell, at chemical potentials midway between those of the film's equilibria with its two neighbouring solids. In rev-vdW-DF2's tests of this slab with Cl, CO and an adatom, a finer k-mesh than the energies' moved an energy of adsorption by up to 0.02 eV (0.9%), a wider cell (where the site was the same) by 0.02 eV (0.9%), and more held layers by 0.02 eV (1.2%), where the percentages are of those energies' mean size.", "method": "Plane-wave PAW DFT in our DFT code. rev-vdW-DF2 made the structures and vibrations, from starts that learned potentials proposed, and r²SCAN+rVV10, optB88-vdW and RPBE are single points on those structures. optB88-vdW is close kin to rev-vdW-DF2, so their agreement shows little. RPBE has no dispersion, so it binds large fragments too weakly, to the slab and to each other. A star marks what is adsorbed. Energies are electronic, with no zero-point energy unless they say so. PET-MAD ran with D3 dispersion. The slab is Al48Ru36, with its lowest 48 atoms held, in a cell of 1.07 nm² by 25 Å, with a dipole correction. Its k-mesh is 2×2 shifted for structures and 3×3 for energies, which are extrapolated from a Gaussian smearing of 0.2 eV. Each energy had a search for lower electronic states. rev-vdW-DF2's also tested for a magnet, and the other methods have spin only where it found one. In a bond or a structure the slab's atoms are marked (s) and the layer's (l), and z is from the slab's highest atom under the layer alone. Atoms count as bonded within 1.22 times the sum of their covalent radii plus 0.1 Å, and hollows of different stacking aren't told apart. Wavenumbers are with the slab held still, so by the reduced mass the stretch of a bond to one of its atoms is too low, by up to about half where that atom is much the lighter. The layer is held still too, so the stretch of a heavy atom's bond to one of its light atoms can be several times too low. The layer's copies are spectators, and whatever the equation names is added to them. Every structure has that same count, which stay whole on the slab but are arranged anew, and its energy is taken against the layer alone, as its own search arranged it, which needn't be the lowest way. What is added can squeeze the spectators into the rest of a small cell, which can cost more than on a wide face at this coverage. Only a metal atom that is added, bare or in a complex, may bond to spectators, and not if one of its ligands is their like. Any other bond to one counts as another species, and so as another step. Whether such a layer would form, or last at a process's temperature, isn't tested here. Each reactant and product is at its lowest found, in a cell of its own with the whole layer.", "the_layer_alone_in_rev-vdW-DF2": {"copies_by_their_bonds": {"C to 4 Al and 1 Ru": 3, "C to 2 Al and 2 Ru": 3, "C to 3 Al and 1 Ru": 2}, "it_rebuilds_the_face": "It moves atoms of the slab by up to about 1.1 Å."}, "search": "The learned potential PET-MAD began 18 scans and 40 guesses with the bonds half made, tried tops in 112 further arrangements of the spectators, and refined the lowest. DFT tried 1 of its lowest paths, and a lower one may exist. Moves between sites, of the spectators too, are taken to be faster than the step.", "known_errors": ["Against 15 barriers of small molecules on Ru, Rh, Ir and NiAl, derived from measurements (three are those of functionals that match molecular beams, one of them RPBE), the mean absolute error was 0.41 eV (46% of the mean size) in rev-vdW-DF2, 0.50 (55%) in r²SCAN+rVV10, 0.35 (39%) in optB88-vdW and 0.16 (18%) in RPBE. On average rev-vdW-DF2 put the 7 from the gas 0.56 eV (77%) too low, the 5 splittings on the surface 0.29 eV (31%) too low and the 3 recombinations 0.28 eV (22%) too high. In rev-vdW-DF2, 29 differences between them of over 0.2 eV (0.87 on average) were 58% off, and 86% had the right sign. So rev-vdW-DF2 missed our pass mark (0.2 eV and 25%, with differences under 50% off and 85% right in sign). RPBE met it. Trends between faces are barely tested. No measured case had a halogen, a precursor or a large ligand, or was on Mo or a silicide.", "In all 26 whole reactions that were checked against tabulated enthalpies (of metal halides, carbonyls and RuO₄), all four methods put the way from the gaseous precursor to the film too far uphill, by a mean 1.6 to 1.9 eV a molecule (47% to 57% of the mean size). Their spread doesn't show this error, and how it's shared among the steps is unknown.", "That check is of clean faces. Among spectators only two values were checked, water's binding among O on Ru and CO's barrier to burning among O on Rh (with 0.44 of a layer, against the measured 0.5), and the mean absolute error was 0.18 eV (20% of the mean size) in rev-vdW-DF2, 0.33 (37%) in r²SCAN+rVV10, 0.18 (21%) in optB88-vdW and 0.27 (30%) in RPBE. These are too few for a pass.", "A lower arrangement may exist. A fragment that is no step's reactant has seldom had such a start.", "Of 161 random states and tops on covered faces, a search twice as long from another seed found one lower by over 0.1 eV for 29 (18%), by 1.12 eV at most, and only a higher one for 25. It found one for 1 of the 2 that had none.", "In 14 random cases with no spin in the narrower cells, VASP's r²SCAN+rVV10 gave the saddles' heights over their two ends within 0.008 eV of this program's on average (1.0% of their mean size), and 0.04 eV at worst."], "outcome": "The top is a saddle that was converged on DFT's forces, with a negative curvature along its mode. DFT relaxations from its two sides gave the structures before and after it. Those could stop at 0.05 eV/Å, so either may be a shelf and no true minimum.", "top_above_the_reactants_eV": {"covered": {"r²SCAN+rVV10": 0.44, "optB88-vdW": 0.33, "RPBE": 0.28}, "clean": {"rev-vdW-DF2": 0.64, "r²SCAN+rVV10": 0.75, "optB88-vdW": 0.61, "RPBE": 0.47}}, "top_above_the_products_eV": {"covered": {"rev-vdW-DF2": 0.7, "r²SCAN+rVV10": 0.54, "optB88-vdW": 0.57, "RPBE": 0.55, "range": "0.16 eV, 27% of their mean size (0.16 eV without RPBE)"}}, "reaction_energy_eV": {"covered": {"r²SCAN+rVV10": -0.1, "optB88-vdW": -0.24, "RPBE": -0.26, "signs": "agree"}}, "rise_of_the_top_from_the_clean_face_eV": {"rev-vdW-DF2": 0.12, "r²SCAN+rVV10": -0.08, "optB88-vdW": 0.12, "RPBE": 0.4, "range": "0.48 eV, 267% of their mean size (0.20 eV without RPBE)", "signs": "differ"}, "rates": {"about": "By transition-state theory, at kT/h over the highest in free energy of the top and the two sides, with no tunnelling, diffusion or count of equivalent paths. Where two fragments meet, a constant is per site, and is to be multiplied by both coverages. The adsorbate's atoms vibrate harmonically on a rigid slab, with imaginary modes and those under 50 cm⁻¹ raised to that, which understates the entropy of what is loosely bound. They leave out the layer's own vibrations and the entropy of its arrangements.", "°C": [200, 300, 400], "forward": {"rev-vdW-DF2_zero_point_change_to_the_top_eV": -0.03, "rev-vdW-DF2_prefactor_over_the_top_at_300_°C_per_s": "1.4e+13", "log10_rate_constant_per_s": {"rev-vdW-DF2": [9.7, 10.3, 10.8], "r²SCAN+rVV10": [8.7, 9.5, 10.1], "optB88-vdW": [9.9, 10.5, 11.0], "RPBE": [10.4, 10.9, 11.3], "range": [1.7, 1.4, 1.2], "range_without_RPBE": [1.2, 1.0, 0.9]}}, "backward": {"rev-vdW-DF2_zero_point_change_to_the_top_eV": -0.02, "rev-vdW-DF2_prefactor_over_the_top_at_300_°C_per_s": "1.0e+13", "log10_rate_constant_per_s": {"rev-vdW-DF2": [5.7, 7.0, 7.9], "r²SCAN+rVV10": [7.4, 8.4, 9.1], "optB88-vdW": [7.1, 8.1, 8.9], "RPBE": [7.3, 8.3, 9.0], "range": [1.7, 1.4, 1.2], "range_without_RPBE": [1.7, 1.4, 1.2]}}}, "in_rev-vdW-DF2": {"apart": {"RuF4*": "Ru to 4 Al; F to 1 Al (×4)", "RuF3*": "Ru to 2 Al; F to 1 Al (×3); Ru to a spectator's C", "F*": "F to 1 Al"}, "along_the_path": {"before": {"parting_Ru1–F3_Å": 2.13, "bonded": "Ru to 4 Al; F to 1 Al (×4)"}, "top": {"eV_against_the_top_on_the_structures_mesh": 0.0, "parting_Ru1–F3_Å": 2.74, "bonded": "Ru to 4 Al; F to 1 Al (×4)"}, "after": {"eV_against_the_top_on_the_structures_mesh": -0.97, "parting_Ru1–F3_Å": 3.55, "bonded": "Ru to 4 Al and 1 Ru; F to 1 Al (×2); F to 2 Al (×2)"}}, "at_the_top": {"bonds_to_the_slab_Å": {"Ru1–Al(s)": [2.62, 2.7, 2.71, 2.94], "F2–Al(s)": [1.75], "F3–Al(s)": [1.81], "F4–Al(s)": [1.78], "F5–Al(s)": [1.78]}, "own_bonds_Å": {"Ru1–F2": 2.09, "Ru1–F4": 2.1, "Ru1–F5": 2.11}, "bader_charge_e": -3.2, "bader_charges_e": {"Ru1": 0.17, "F2": -0.8, "F3": -0.92, "F4": -0.83, "F5": -0.82}, "work_function_eV": {"the_layer_alone": 4.27, "with_it": 4.83}, "wavenumbers_cm-1": "183i 52 66 89 145 151 171 189 301 364 392 395 433 459 479", "to_the_nearest_spectators_Å": ["F2–C(l) 3.10", "F3–C(l) 3.39", "F4–C(l) 3.41"], "structure_Å": "Ru1 0.00 0.00 1.26; F2 1.89 0.54 1.98; F3 0.02 -2.73 1.04; F4 -2.06 -0.33 1.04; F5 -0.19 2.10 1.13; Al(s) -1.69 -0.42 -0.70; Al(s) -0.12 2.24 -0.64; Al(s) 2.53 0.26 0.38; Al(s) 0.90 -1.98 -0.34; C(l) 4.38 1.10 0.22; C(l) -0.80 -4.43 -1.78; C(l) -4.57 -1.92 -0.64"}}, "notes": ["Past the top further bonds part, to give RuF2* + 2 F*, so the path doesn't end at the equation's products."], "doubts": ["Some of these results are doubtful; see the notes after them."], "notes_on_the_results": {"doubts": ["RuF4*, with the layer, moves an atom of the slab by about 1.31 Å, so it doesn't simply lie on the face as that was cut.", "RuF3*, with the layer, moves an atom of the slab by about 1.42 Å, so it doesn't simply lie on the face as that was cut.", "F*, with the layer, moves an atom of the slab by about 1.47 Å, so it doesn't simply lie on the face as that was cut.", "The top, with the layer, moves an atom of the slab by about 1.31 Å, so it doesn't simply lie on the face as that was cut.", "The top is taken against the reactant's rearranged layer too."]}, "run_times": ["a search for a fragment's layers with the learned potential PET-MAD (98 atoms): 721 s on 16 vCPUs (AMD EPYC).", "anneals by molecular dynamics, and relaxations with a learned potential, and not DFT (92 atoms): 90 s on one shared H100.", "relaxations with a learned potential, and not DFT (92 atoms): 2 s on one shared H100.", "rev-vdW-DF2 relaxation of a slab in our DFT code, 5 runs (92 atoms): 50 to 92 s each on 16 vCPUs (AMD EPYC).", "rev-vdW-DF2 single point on a slab in our DFT code, with a search for lower electronic states, 6 runs (92 to 97 atoms): 23 to 521 s each on 16 vCPUs (AMD EPYC, Intel Xeon).", "a search for a fragment's poses with the learned potential PET-MAD (89 atoms): 409 s on 16 vCPUs (AMD EPYC).", "a search for a step's saddles with the learned potential PET-MAD, 2 runs (89 to 97 atoms): 1,294 to 1,664 s each on 16 vCPUs (AMD EPYC, Intel Xeon).", "a search for a fragment's poses among spectators with the learned potential PET-MAD (97 atoms): 424 s on 16 vCPUs (Intel Xeon).", "rev-vdW-DF2 search for a saddle and its ends in our DFT code, with the learned potential PET-MAD choosing the steps (97 atoms): 1,753 s on 16 vCPUs (Intel Xeon).", "r²SCAN+rVV10 single point on a slab in our DFT code, with a search for lower electronic states, 3 runs (92 to 97 atoms): 129 to 394 s each on 16 vCPUs (AMD EPYC, Intel Xeon).", "optB88-vdW single point on a slab in our DFT code, with a search for lower electronic states, 3 runs (92 to 97 atoms): 54 to 86 s each on 16 vCPUs (Intel Xeon).", "RPBE single point on a slab in our DFT code, with a search for lower electronic states, 3 runs (92 to 97 atoms): 51 to 82 s each on 16 vCPUs (Intel Xeon).", "rev-vdW-DF2 force constants of an adsorbate by finite differences in our DFT code (97 atoms): 3,802 s on 16 vCPUs (Intel Xeon)."]}